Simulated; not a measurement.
{"formula": "Au2PdAl", "space_group": "Fmmm", "property": "Mössbauer parameters", "of": {"nucleus": "197Au"}, "method": {"name": "r²SCAN", "program": "dft", "known_error": "Those of linear gold(I) were 11 to 38% too small, and those of square-planar gold(III) up to 1.9 mm/s off, most of all where the measured one is near zero."}, "notes": ["Spin–orbit coupling is left out, which can move the gradients at and beside Au. In our tests it moved some heavy elements' by next to nothing, and Bi's in Bi₂Se₃ by over half."], "structure": {"cell": {"a": 7.741, "b": 7.933, "c": 8.354}, "sites": [["Au", "8f", 0.25, 0.25, 0.25], ["Au", "8g", 0.1882, 0, 0], ["Pd", "8h", 0, 0.3122, 0], ["Al", "8i", 0, 0, 0.2596]], "relaxed_in": "r²SCAN", "starting_structure": "a calculated one from the Alexandria database"}, "values": {"sites": {"Au1": {"isomer_shift_mm_per_s": null, "quadrupole_splitting_mm_per_s": -1.1, "Vzz_1e21_V_per_m2": -10.3, "asymmetry": 0.27, "Vzz_axis": "along c"}, "Au2": {"isomer_shift_mm_per_s": null, "quadrupole_splitting_mm_per_s": 1.36, "Vzz_1e21_V_per_m2": 12.6, "asymmetry": 0.3, "Vzz_axis": "along c"}}}, "ground_state": {"method": "r²SCAN", "program": "dft", "energy_above_hull_meV_per_atom": 36, "magnetic_order": "none"}, "notes_on_the_results": {"notes": ["The parameters are for atoms at rest. Velocities are for the γ ray of 77.3 keV. The splitting has the sign of eQVzz, for the ground level's tabulated quadrupole moment Q of +547 mb (Stone, IAEA, INDC(NDS)-0833, 2021). A site's number counts its element's sites in the structure's order.", "At Au1 the isomer shift comes out as +1.81 mm/s.", "At Au2 the isomer shift comes out as +0.93 mm/s.", "By Löwdin's projections in the DFT code, Au1's d orbitals hold 9.67 electrons, and dxy + dx²−y² − (dxz + dyz)/2 − dz² is −0.06, with z along the axis of Vzz; Au2's d orbitals hold 9.67 electrons, and dxy + dx²−y² − (dxz + dyz)/2 − dz² is +0.06, with z along the axis of Vzz. These counts move charge from anions to cations, so they compare only between sites with like neighbours, and to about 0.03 electron. A positive imbalance makes Vzz more positive, but uneven p orbitals, which aren't counted, often outweigh it.", "The isomer shift is against a source in Pt, from the density at the nucleus by a straight line that is fitted to the measured shifts of 12 sites. It misses those by nearly a fifth of their range, so the shift isn't given as a value."]}, "run_times": {"this_property": ["r²SCAN single point with electric field gradients (8 atoms, 15×15×15 k-mesh): 56 s on 4 vCPUs (Intel Xeon).", "r²SCAN single point with electric field gradients on a coarser k-mesh as a check (8 atoms, 12×12×12 k-mesh): 2.3 min on 4 vCPUs (Intel Xeon).", "r²SCAN single point (8 atoms, 9×9×9 k-mesh): 26 s on 4 vCPUs (AMD EPYC).", "Together these used 15 vCPU-minutes."]}}